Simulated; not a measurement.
{"film": "amorphous In–Ga–Zn oxide (In:Ga:Zn = 5:1:6)", "defect": "one added H", "method": "Plane-wave PAW DFT in VASP 6.6.1, with the potentials In_d, Ga_d_GW, Zn, O and H, at 450 eV, in a periodic amorphous cell of about 72 metal atoms, made self-consistent at the one k-point (¼, ¼, ¼). Each run begins with a rough one in PBEsol, which in a charged cell gives a BRMIX warning, as it starts from neutral atoms. Every run is a single point at a structure that r²SCAN relaxed in our DFT code, in a cell that a learned potential had quenched. A defect's structure is a minimum from a search about one site. It needn't be the lowest there, nor its charge the stable one. The cell has one defect for about 100 O, and a uniform background cancels any charge. Its O are matched to the perfect film's by the least movement, which also names any vacant site, and a distance from the defect is from the nearest of that site and its H. r²SCAN and LAK are meta-GGAs, and HSE06 is a screened hybrid. A quadrupole coupling, as NMR sees it, is C_Q = eQV_zz/h, where V_zz is the largest principal value in size of the electric field gradient at the nucleus, with the atoms at rest and no spin. η is that tensor's asymmetry, from 0 to 1, and near 1 the sign of C_Q means little. Q is 2.85783 for ²H, −25.58 for ¹⁷O, 772 for ¹¹⁵In, 107 for ⁷¹Ga and 122 for ⁶⁷Zn, in mb (Pyykkö, Mol. Phys. 116, 1328, 2018), the last good to 8%. The cores are frozen, so their polarisation is left out. The atoms described are any H, any hydroxyl's O, the nearest metal to any H on metal and, where electrons are trapped, the nearby metal or pair of metals whose spheres gain most s electrons in r²SCAN. Beside an H, those must also match the metals that hold the electrons in our DFT code. If that leaves no O or no metal, the most changed one is added, which is that within 4 Å whose 1s level the defect moves most, up or down. In, Ga and Zn count as bonded to O within 2.65, 2.35 and 2.5 Å, and to H within 2.45, 2.2 and 2.25, and H to O within 1.3.", "film's_making": "The film is modelled by 7 cubic, periodic and stoichiometric cells of 162 atoms, with no surface and no hydrogen of their own. A learned potential cooled each from a melt, at 10 K/ps from 1,900 to 700 K, at no pressure. 1 more of this film's cells was dropped for beginning to crystallise. r²SCAN relaxed the cells to zero pressure, though a cube keeps a shear stress of about 1 GPa, and aged them: it put a vacancy (neutral, and +2) or a proton at each O, or a hydride beside each metal atom, relaxed, undid that and relaxed again, and kept any form that was over 0.04 eV lower with no O–O or metal–metal bond. A wider search can still find lower ones. A sputtered or ALD film isn't made so, and its structure may differ.", "known_errors": "Against PySCF's r²SCAN with all electrons in 11 small molecules, the gradients at In, Ga and Zn were on average 10 to 12% too small with the usual potentials, and 2 to 4% with semicore ones, which free the next s and p shells. With either they were about 4% too small at O, and 3% too large at H. In four cells of amorphous InGaZnO₄, semicore potentials raised In's by 10%, Ga's by 9% and Zn's by 4%. No value here is corrected for that. In five defects' cells with the usual potentials, a cutoff of 600 eV or four k-points moved an element's in r²SCAN by under 1% on average. No larger cell was tried, and no second code has repeated a film.", "lab_check": "Against seven measured couplings of Zn, Ga and O in crystalline oxides and hydroxides, r²SCAN's median miss was 20%, which misses our bar of 15%, LAK's 20% and HSE06's 18%. r²SCAN's were 20 to 26% too small at three Ga, 43% at the one Zn, and up to 17% too large at three O. With semicore potentials, which we tried afterwards, its median miss was 18%. We found none at In or H, or in a film.", "series": "Quadrupole couplings: added H atoms in amorphous In–Ga–Zn oxide (In:Ga:Zn = 5:1:6)", "cell": {"name": "cell 6, site 130", "atoms_with_no_defect": "In30 Ga6 Zn36 O90", "side_Å": 12.75, "film's_density_g/cm³": 6.14}, "charge": "−1", "hydrogen_is": "H on metal", "atoms_within_4_Å_of_the_defect_or_described_below,_by_their_numbers_in_this_cell,_xyz_in_Å": "H 162: 0.00 0.00 0.00; Zn 56: -0.71 -1.08 1.04; Zn 47: -0.59 0.70 -1.54; O 117: -2.35 0.82 -0.71; O 109: -0.03 -1.10 -2.54; O 130: 0.71 -1.09 2.45; O 160: 2.49 -1.24 -0.52; Zn 43: 1.77 -0.39 -2.27; Zn 68: 0.87 0.82 2.65; O 126: -0.39 -2.89 0.41; O 97: -0.44 2.79 -0.86; O 103: 2.25 1.34 -1.41; O 150: -0.60 2.08 2.08; In 2: 1.44 2.78 0.03; O 78: 2.32 1.54 1.52; Zn 60: -0.04 -2.80 -1.53; Zn 39: 3.18 0.45 0.14; O 101: -2.48 -0.88 1.96; In 15: 2.25 -2.11 1.37; In 18: -2.18 2.69 0.38; Zn 65: -2.10 0.94 2.73; Zn 50: -3.61 -0.40 0.36; O 122: -0.10 1.65 -3.31", "about_this_form": ["This form came from a search for H on metal, which usually isn't the lowest at this charge: in r²SCAN a hydroxyl beside a metal–metal bond is often lower."], "nuclei": [{"nucleus": "²H of atom 162", "is": "an H on metal", "neighbours_(and_how_many_O_each_metal_has)": "Zn at 1.66 Å (3 O), Zn at 1.79 Å (4 O); nearest O at 2.59 and 2.77 Å", "C_Q_MHz": {"r²SCAN": 0.059, "LAK": 0.06, "HSE06": 0.062}, "η": {"r²SCAN": 0.3, "LAK": 0.3, "HSE06": 0.3}}, {"nucleus": "¹⁷O of atom 109", "is": "the most changed O within 4 Å", "neighbours_(and_how_many_O_each_metal_has)": "Zn at 1.95 Å (4 O), Zn at 1.97 Å (4 O), Zn at 1.97 Å (4 O), Zn at 2.13 Å (4 O)", "from_the_defect_Å": 2.77, "in_the_perfect_film": "Zn at 1.96 Å (4 O), Zn at 1.99 Å (4 O), Zn at 2.01 Å (4 O), Zn at 2.04 Å (4 O)", "moved_from_there_Å": 0.12, "in_the_perfect_film_in_r²SCAN": {"C_Q_MHz": -2.47, "η": 0.8}, "C_Q_MHz": {"r²SCAN": -2.67, "LAK": -2.51, "HSE06": -2.77}, "η": {"r²SCAN": 0.91, "LAK": 0.85, "HSE06": 0.95}}, {"nucleus": "⁶⁷Zn of atom 56", "is": "the nearest metal to an H on metal", "neighbours": "O at 1.94, 2.00 and 2.01 Å; H at 1.66 Å; nearest metal Zn at 2.95 Å", "from_the_defect_Å": 1.66, "in_the_perfect_film": "O at 1.90, 1.92, 1.93 and 2.12 Å; nearest metal Zn at 2.77 Å", "moved_from_there_Å": 0.94, "in_the_perfect_film_in_r²SCAN": {"C_Q_MHz": 28.1, "η": 0.56}, "C_Q_MHz": {"r²SCAN": 9.4, "LAK": 9.9, "HSE06": 9.6}, "η": {"r²SCAN": 0.39, "LAK": 0.42, "HSE06": 0.44}}], "other_atoms_within_4_Å": {"columns": "the atom (and its neighbours), its distance from the defect in Å, C_Q in MHz in the perfect film in r²SCAN, the same here in r²SCAN, LAK and HSE06, and η here in r²SCAN", "rows": ["Zn 47 (4 O and 1 H, was 4 O) 1.79 40.2 17.7 18.1 17.9 0.84", "O 117 (InZn3) 2.59 -1.73 1.72 1.73 1.74 0.80", "O 130 (InZn3, was InZn2) 2.78 -3.18 -3.32 -3.16 -3.51 0.11", "O 160 (In2Zn2) 2.83 -3.27 -3.71 -3.53 -3.91 0.41", "Zn 43 (4 O) 2.90 20.6 20.7 21.2 21.3 0.57", "Zn 68 (4 O) 2.90 -12.9 -12.2 -12.4 -12.5 0.81", "O 126 (InZn3) 2.95 1.13 1.27 1.25 1.30 0.84", "O 97 (In2Zn2) 2.95 -1.94 2.54 2.47 -2.68 0.98", "O 103 (InZn3) 2.97 2.78 2.74 2.64 2.84 0.77", "O 150 (In2Zn2) 3.00 -2.69 2.71 2.54 2.86 0.98", "In 2 (5 O) 3.14 176 198 197 209 0.43", "O 78 (InZn3) 3.17 2.51 2.46 2.33 2.57 0.71", "Zn 60 (4 O) 3.19 19.1 19.7 20.0 20.0 0.30", "Zn 39 (4 O) 3.21 24.5 23.6 24.0 23.8 0.44", "O 101 (Zn4) 3.28 -2.14 -2.12 -2.05 -2.18 0.77", "In 15 (5 O) 3.37 207 189 188 202 0.91", "In 18 (6 O) 3.48 -118 138 139 145 0.84", "Zn 65 (4 O) 3.57 29.6 27.8 28.1 28.0 0.63", "Zn 50 (5 O) 3.65 -22.6 22.2 22.8 22.6 0.94", "O 122 (InZn3) 3.70 -5.11 -4.80 -4.62 -5.04 0.52"]}, "run_times": ["r²SCAN ground state, with core levels and field gradients, in VASP, 2 runs (162 to 163 atoms): 634 to 938 s each on 16 vCPUs (AMD EPYC, Intel Xeon).", "LAK ground state, with core levels and field gradients, in VASP (163 atoms): 704 s on 16 vCPUs (AMD EPYC).", "HSE06 ground state, with core levels and field gradients, in VASP (163 atoms): 3,939 s on 16 vCPUs (AMD EPYC)."]}